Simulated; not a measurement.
{"formula": "AlNbO4", "space_group": "Pbcn", "property": "band gap", "method": {"name": "HSE06, without phonons or spin–orbit coupling, but for the values that name the coupling", "program": "dft"}, "notes": ["HSE06's band edges were sought on its k-mesh, at points where the ground state's bands lie at or near their edges, and where its own levels pointed to a narrower gap. So a place that symmetry doesn't fix is usually taken from those bands, and is only rough.", "Coordinates of k are in the reciprocal axes of the conventional cell."], "values": {"band_gap_eV": 4.25, "gap_type": "indirect", "valence_top_at": "near k = (0.4, 0, 0)", "conduction_bottom_at": "near k = (0, 0, 0.45)", "least_direct_gap_eV": 4.34, "least_direct_gap_at": "Γ", "band_gap_with_spin_orbit_eV": 4.25}, "structure": {"cell": {"a": 4.478, "b": 11.299, "c": 4.759}, "sites": [["Al", "4c", 0, 0.0662, 0.25], ["Nb", "4c", 0, 0.3331, 0.25], ["O", "8d", 0.2266, 0.1869, 0.0806], ["O", "8d", 0.2324, 0.0572, 0.5773]], "relaxed_in": "r²SCAN", "starting_structure": "a guess, made by putting other elements into another crystal's structure, and relaxing or resizing it with learned potentials"}, "ground_state": {"method": "r²SCAN", "program": "dft", "energy_above_hull_meV_per_atom": 17, "band_gap_eV": 3.2, "magnetic_order": "none"}, "notes_on_the_results": {"notes": ["Spin–orbit coupling doesn't change the gap in r²SCAN on this structure, and so is taken not to change HSE06's.", "The remaining notes are on the crystal's structure and ground state.", "The crystal lies 17 meV per atom above another structure of this formula, one from the Materials Project in space group C2/m."], "on_the_method": {"known_error": "In our tests on 35 oxides of early transition metals to which it gave over 4 eV, HSE06's gap was always wider than the measured one, mostly an edge of absorption, by 1.0 eV on average."}}, "run_times": {"this_property": ["HSE06 single point with band energies (24 atoms, 30 k-points, bands at 6 k-points): 22 s on 16 vCPUs (AMD EPYC).", "r²SCAN+SOC single point with band energies (24 atoms, 40 k-points, with a search for the band edges over many further k-points): 13 s on 16 vCPUs (AMD EPYC).", "Together these used 9.3 vCPU-minutes.", "Of these, the runs added for a study of the band edges with spin–orbit coupling (methods run: r²SCAN+SOC) used 3.5 vCPU-minutes.", "A calculation may also rest on runs that weren't added for it."]}}